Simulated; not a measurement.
{"formula": "Cu2MgO4", "space_group": "I4_1/a", "property": "point defect", "of": {"defect": "N on O's site"}, "method": {"name": "HSE06 supercell at one k-point, with the atoms held where r²SCAN left them after a search in PBEsol, and corrected for its size", "program": "VASP 6.6.1, with our DFT code for the band gap and the permittivities, and pydefect 0.10.1 for the correction"}, "notes": ["Charges from +1 to −1 were calculated, in a supercell of 84 atoms whose images lie 9.7 Å apart. There, at one mean-value k-point, away from Γ, VASP relaxed ten defect structures with PBEsol, and then, with r²SCAN, the best at each charge that the defect held. A relaxation stops, often at its first step in the second functional, once it is predicted to gain under 4 meV more in the first or 8 meV in the second, and that gain is counted. One that runs out of steps may have up to 50 meV left. The size correction (after Kumagai and Oba) uses a static permittivity of 11 to 24 by axis.", "Only the nearest neighbours are listed, so longer bonds may be left out.", "The remaining notes are on the crystal's structure and ground state.", "In our tests on oxides and fluorides of Cu or Ag that is beyond divalent, the gap in r²SCAN was typically 45 to 65% narrower than HSE06's, which may itself be too wide."], "caution": "Some of these results are doubtful; see the notes after them.", "structure": {"origin_choice": 2, "cell": {"a": 5.368, "c": 9.313}, "sites": [["Cu", "8c", 0, 0, 0], ["Mg", "4b", 0, 0.25, 0.625], ["O", "16f", 0.1569, 0.0468, 0.8272]], "relaxed_in": "r²SCAN", "starting_structure": "a calculated one from the Alexandria database"}, "values": {"host_band_gap_eV": 2.12, "stable_charges": [1, 0], "transition_levels": [{"charges": "+1/0", "above_valence_band_eV": 0.88, "below_conduction_band_eV": 1.23}]}, "ground_state": {"method": "r²SCAN", "program": "our DFT code", "energy_above_hull_meV_per_atom": 12, "magnetic_order": "none"}, "notes_on_the_results": {"notes": ["VASP then ran HSE06 on three of the defect's structures and on the perfect cell, with the atoms held. Those are the states that were stable in r²SCAN or might become so, and the hybrid hasn't tested any other charge. The valence-band top is the perfect cell's highest level, moved by r²SCAN's step from its k-point to the true top, and the gap of 2.1 eV is HSE06's by our DFT code.", "As the Fermi level rises through the gap, the defect's charge goes from +1 to 0. (+1/0) lies 0.88 eV above the valence-band top and 1.23 eV below the conduction-band bottom. No negative state was found to be stable in the gap.", "Counting from the valence-band top, the study from r²SCAN's energies, in the same gap, has (+1/0) at 1.76 eV.", "At a charge of 0, with one unpaired electron and 60% of the atoms' spin on one Cu, it has 1 O at 1.35 Å, 2 Cu at 1.85 to 1.92 Å and 1 Mg at 2.16 Å, where O had 2 Cu at 1.83 Å and 1 Mg at 2.19 Å, and lies 0.8 Å off the site. At a charge of +1, it has 1 O at 1.36 Å, 2 Cu at 1.84 to 1.96 Å and 1 Mg at 2.16 Å, where O had 2 Cu at 1.83 Å and 1 Mg at 2.19 Å, and lies 0.8 Å off the site.", "At a charge of 0, HSE06 leaves a force of 0.8 eV/Å, net of any in the perfect cell, on an atom, so that state might gain up to some tenths of an eV by relaxing."], "on_the_method": {"known_error": "Only two deep acceptors' levels were checked, which were 0.06 and 0.13 eV deeper than measured."}}, "run_times": {"this_property": ["Our DFT code, r²SCAN single point (14 atoms, 75 k-points): 3 s on 4 vCPUs (AMD EPYC).", "Our DFT code, HSE06 single point with band energies (14 atoms, 5×5×5 k-mesh, bands at 1 k-point): 47 s on 16 vCPUs (Intel Xeon).", "Our DFT code, r²SCAN single point with band energies (14 atoms, 128 k-points, bands at 4 k-points): 4 s on 4 vCPUs (AMD EPYC).", "Our DFT code, r²SCAN DFPT Γ-point phonons, permittivity and Born charges with their ground state (14 atoms, 6×6×6 k-mesh, further k-points of its own for the field's response): 47 s on 16 vCPUs (AMD EPYC).", "pydefect, finite-size charge corrections, 11 runs: 2 to 3 s each on 4 vCPUs, summing to 26 s.", "Its runs, timed or not, include those on the perfect crystal, and the semilocal search for the defect's structures."]}}